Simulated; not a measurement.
{"material": "amorphous SiO₂/largely crystalline HfO₂ with an oxide layer of 50% La and 50% Y", "family": "dipole layers between amorphous silica and largely crystalline hafnia", "design": {"dopant": "Y", "codopant": "La", "share": 50}, "added_cations_1e14_per_cm2": {"La": 3.63, "Y": 3.63}, "method": "Learned potentials made this structure. NEP89 quenched the two films, and PET-MAD relaxed them, and then, with every mass set to 25 u, melted the middle of the stack at 5000 K, held it at 3200 K for 4.5 ps, cooled it to 1400 K in 9 ps and then to 100 K, and relaxed it. r²SCAN at 500 eV (PAW, Γ point, dipole correction) then relaxed it for up to 12 steps, towards 0.12 eV/Å. Atoms tagged 0 stayed where the potentials put them, and those tagged 2 moved as one body. The undoped stacks' and crystalline oxides' values were calculated beforehand in the DFT code, with the same PAW files. A threshold shift is the vacuum step of a blank, which is the same stack with a layer of HfO₂, less this stack's.", "check_against_measurements": "This method missed its check: for six elements, differences between mean shifts were 0.32 V off, where 0.25 was allowed and predicting no change gives 0.44. That supports a large change's direction, and not its size. The other quantities are unchecked. Measured with Y alone, in other stacks: −0.14 V for 0.1 nm of its oxide, and −0.22 V for 0.7 nm (Zheng et al., IEEE Transactions on Electron Devices, 2022).", "limits": "There is no silicon channel, gate metal or fixed charge, and the layer was put at the interface by hand. The potentials have no explicit long-range electrostatics. PET-MAD's energies favour large dipoles more than r²SCAN's do, so it probably exaggerates differences between layers. The slab's free faces can set its gap. The melt's height is fixed by an assumed volume for each oxide, which the added thickness mostly repeats.", "note": "This is one small glass. Its step scatters from glass to glass by 0.6 to 1.2 V, depending on the layer, so only the mean of many is a prediction. A state's shares are as the DFT code divides it among the atoms, and another division would give other shares.", "zero_of_the_shifts": "The blank only adds HfO₂ to HfO₂, which should shift nothing, yet its vacuum step lies 0.26 ± 0.05 V from that of the stack with no layer, for an unknown cause. So the zero of these shifts is unsure by about that much, and those from the blank were mostly more negative than the measured ones.", "threshold_shift_of_all_cells_V": {"mean": -0.47, "standard_error": 0.073, "cells": 127, "mean_from_the_stack_with_no_layer": -0.209}, "r2SCAN": {"vacuum_step_hafnia_less_silica_eV": -2.304, "slab_gap_eV": 3.124, "highest_filled_state_shares": {"Si": 0.04, "O": 0.95, "Hf": 0.0, "La": 0.0, "Y": 0.01}, "lowest_empty_state_shares": {"Si": 0.0, "O": 0.41, "Hf": 0.58, "La": 0.0, "Y": 0.0}, "threshold_shift_V": 0.472, "largest_force_left_eV_per_angstrom": 0.052, "dopants": {"La": {"effective_coordination_number": 5.9, "oxygen_bond_angstrom": 2.465, "share_of_its_oxygens_on_Si": 0.48, "share_of_its_oxygens_on_Hf": 0.65}, "Y": {"effective_coordination_number": 4.76, "oxygen_bond_angstrom": 2.2, "share_of_its_oxygens_on_Si": 0.74, "share_of_its_oxygens_on_Hf": 0.26}}, "Si_O_Si_bridges": 38, "oxygens_on_one_Si": 20, "O_O_bonds": 0}, "structure_from_the_learned_potentials": {"cell_angstrom": [10.5, 10.5, 30.0], "elements": "Si O O O O Si O Si O O O O O O O O Si O O O O Si Si O Si Si Si Si O O O O O O O O O Si O O O Si Si O O O Si O Si Si Si Si O O Si O O O O O O O Si Si O O Si Si O Si O O Hf O O O Hf O O Hf O Hf Hf Hf O O O Hf Hf Hf O O O O O O O O O O O Hf O Hf Hf O O O Hf Hf O Hf O Hf O O O O O Hf Hf O O O O O Hf O O O O Hf Hf O Hf O O O O O O O Hf Hf O O O O La O La O La La O Y O Y O O Y O Y O", "tags": "11111001100110100000000001110111011111111100100110011011011010110000000121211111112121121212121212212222112111111121222221222111221221112222122211111111111111111111", "positions_angstrom": [[3.818, 0.325, 12.323], [8.884, 5.566, 11.426], [9.97, 1.1, 14.471], [3.488, 6.884, 11.522], [4.054, 0.106, 10.683], [8.188, 0.898, 7.105], [1.486, 5.811, 5.456], [6.836, 7.637, 16.094], [1.274, 6.123, 12.671], [5.612, 6.841, 7.453], [10.018, 4.666, 8.715], [8.258, 3.246, 10.268], [7.759, 0.042, 13.729], [2.063, 1.444, 8.076], [9.116, 9.113, 10.394], [3.98, 1.221, 6.127], [5.26, 0.381, 6.698], [0.76, 6.857, 7.771], [5.217, 0.581, 8.299], [10.128, 4.132, 6.209], [8.543, 2.496, 7.432], [6.962, 6.324, 8.251], [1.515, 7.2, 6.365], [6.756, 0.891, 6.293], [4.861, 9.972, 9.407], [1.945, 6.623, 11.267], [9.595, 2.363, 10.669], [9.243, 0.444, 13.195], [9.312, 0.175, 6.131], [6.619, 4.384, 12.008], [9.858, 2.717, 17.047], [5.88, 4.887, 14.356], [3.102, 7.544, 6.579], [1.028, 8.018, 11.169], [8.503, 4.277, 14.044], [5.927, 7.669, 14.778], [6.314, 9.412, 10.025], [2.608, 2.344, 14.202], [1.114, 10.391, 10.426], [10.226, 1.662, 9.336], [6.757, 5.492, 9.658], [6.375, 0.836, 14.123], [1.259, 4.335, 6.169], [4.125, 8.691, 8.714], [1.612, 5.686, 10.016], [7.865, 5.227, 7.386], [2.407, 1.551, 6.446], [8.807, 4.015, 19.124], [8.682, 2.643, 18.184], [0.943, 5.465, 8.592], [9.067, 4.085, 7.464], [7.807, 9.157, 9.406], [3.019, 9.606, 12.979], [0.387, 9.993, 7.995], [0.065, 9.31, 11.077], [6.656, 2.458, 14.045], [1.448, 0.438, 5.75], [9.067, 1.27, 11.806], [1.963, 2.44, 17.172], [7.754, 7.709, 8.684], [0.255, 3.175, 11.372], [8.077, 10.421, 8.45], [7.707, 4.722, 10.781], [7.005, 3.993, 13.562], [0.643, 8.482, 5.813], [5.111, 9.277, 6.374], [0.287, 9.986, 6.372], [4.492, 8.036, 7.257], [2.027, 2.975, 5.712], [0.948, 0.635, 8.996], [1.867, 4.512, 7.673], [5.306, 0.411, 12.995], [8.508, 9.677, 23.005], [1.386, 0.815, 19.155], [4.628, 9.67, 24.492], [1.176, 4.44, 18.888], [10.322, 0.697, 20.489], [6.268, 6.543, 20.113], [8.883, 9.681, 20.912], [5.261, 4.573, 20.327], [6.333, 4.567, 18.619], [2.494, 6.075, 19.261], [0.674, 0.915, 24.102], [0.429, 1.165, 16.212], [7.393, 0.928, 22.722], [0.933, 6.283, 20.639], [8.855, 6.11, 20.733], [5.925, 0.923, 24.116], [7.845, 5.951, 18.678], [3.266, 6.161, 23.011], [3.572, 9.734, 20.823], [1.819, 9.663, 24.53], [6.074, 2.728, 20.642], [4.628, 6.164, 24.493], [3.757, 6.186, 20.904], [1.82, 6.16, 24.53], [3.665, 7.86, 18.98], [7.073, 6.176, 24.544], [1.823, 2.662, 24.529], [8.641, 8.006, 18.8], [4.678, 4.42, 22.528], [0.676, 7.913, 24.107], [4.674, 0.918, 22.53], [0.675, 4.413, 24.106], [2.283, 2.67, 19.201], [6.013, 9.849, 19.905], [4.631, 2.672, 24.485], [8.92, 1.353, 19.18], [4.974, 1.121, 20.445], [9.994, 7.944, 20.377], [1.405, 3.446, 14.321], [2.273, 9.483, 19.181], [10.102, 10.098, 17.102], [10.062, 7.974, 17.015], [9.921, 0.927, 22.518], [0.483, 2.684, 20.644], [9.925, 7.922, 22.523], [4.678, 7.912, 22.533], [9.878, 9.676, 24.477], [5.925, 4.423, 24.118], [8.511, 6.176, 23.011], [2.726, 9.751, 17.208], [7.396, 7.924, 22.726], [7.074, 2.674, 24.538], [7.071, 9.674, 24.535], [4.103, 1.45, 18.66], [10.332, 4.597, 20.433], [3.366, 2.43, 20.943], [2.147, 0.913, 22.714], [9.879, 6.171, 24.484], [2.709, 5.935, 17.24], [8.509, 2.677, 23.007], [3.264, 9.664, 23.013], [0.949, 7.936, 18.669], [5.051, 8.105, 20.435], [3.88, 2.818, 15.155], [9.923, 4.425, 22.522], [2.152, 7.912, 22.721], [7.396, 4.43, 22.727], [2.148, 4.412, 22.716], [0.785, 7.524, 15.575], [9.881, 2.673, 24.478], [5.927, 7.92, 24.12], [3.264, 2.664, 23.008], [0.865, 9.442, 20.699], [3.306, 6.971, 14.387], [6.951, 6.143, 16.775], [10.233, 9.655, 12.683], [7.478, 10.149, 17.872], [7.299, 2.284, 17.439], [5.781, 3.884, 16.447], [8.279, 8.376, 16.067], [0.965, 4.706, 16.41], [3.773, 7.8, 16.396], [3.091, 1.778, 12.731], [10.284, 4.564, 12.804], [5.982, 8.483, 17.244], [1.612, 8.143, 13.63], [3.691, 4.326, 19.132], [2.108, 0.96, 15.022], [3.791, 1.014, 16.516], [5.84, 0.532, 15.641], [4.93, 6.559, 13.153], [9.634, 6.003, 17.49]]}, "structure_after_r2SCAN": {"cell_angstrom": [10.5, 10.5, 30.0], "elements": "Si O O O O Si O Si O O O O O O O O Si O O O O Si Si O Si Si Si Si O O O O O O O O O Si O O O Si Si O O O Si O Si Si Si Si O O Si O O O O O O O Si Si O O Si Si O Si O O Hf O O O Hf O O Hf O Hf Hf Hf O O O Hf Hf Hf O O O O O O O O O O O Hf O Hf Hf O O O Hf Hf O Hf O Hf O O O O O Hf Hf O O O O O Hf O O O O Hf Hf O Hf O O O O O O O Hf Hf O O O O La O La O La La O Y O Y O O Y O Y O", "tags": "11111001100110100000000001110111011111111100100110011011011010110000000121211111112121121212121212212222112111111121222221222111221221112222122211111111111111111111", "positions_angstrom": [[3.881, 0.418, 12.256], [8.916, 5.606, 11.319], [10.012, 1.252, 14.311], [3.541, 6.941, 11.434], [4.051, 0.137, 10.642], [8.188, 0.898, 7.105], [1.486, 5.811, 5.456], [7.06, 7.716, 15.867], [1.372, 6.152, 12.636], [5.612, 6.841, 7.453], [10.018, 4.666, 8.715], [8.242, 3.262, 10.241], [7.817, 0.065, 13.669], [2.063, 1.444, 8.076], [9.11, 9.093, 10.398], [3.98, 1.221, 6.127], [5.26, 0.381, 6.698], [0.76, 6.857, 7.771], [5.217, 0.581, 8.299], [10.128, 4.132, 6.209], [8.543, 2.496, 7.432], [6.962, 6.324, 8.251], [1.515, 7.2, 6.365], [6.756, 0.891, 6.293], [4.861, 9.972, 9.407], [2.0, 6.646, 11.213], [9.582, 2.373, 10.614], [9.285, 0.481, 13.104], [9.312, 0.175, 6.131], [6.642, 4.469, 11.984], [10.003, 2.941, 16.838], [5.954, 4.953, 14.326], [3.102, 7.544, 6.579], [1.055, 8.028, 11.13], [8.571, 4.392, 13.948], [6.131, 7.738, 14.562], [6.313, 9.41, 10.03], [2.69, 2.46, 14.023], [1.107, 10.405, 10.428], [10.227, 1.673, 9.293], [6.732, 5.501, 9.647], [6.463, 0.916, 14.024], [1.259, 4.335, 6.169], [4.125, 8.691, 8.714], [1.622, 5.67, 10.014], [7.865, 5.227, 7.386], [2.407, 1.551, 6.446], [9.005, 4.18, 18.945], [8.849, 2.828, 17.988], [0.943, 5.465, 8.592], [9.067, 4.085, 7.464], [7.805, 9.157, 9.401], [3.138, 9.709, 12.988], [0.387, 9.993, 7.995], [0.065, 9.308, 11.055], [6.778, 2.518, 13.963], [1.448, 0.438, 5.75], [9.052, 1.243, 11.697], [2.129, 2.616, 16.977], [7.754, 7.709, 8.684], [0.236, 3.173, 11.338], [8.077, 10.421, 8.45], [7.717, 4.75, 10.736], [7.073, 4.064, 13.524], [0.643, 8.482, 5.813], [5.111, 9.277, 6.374], [0.287, 9.986, 6.372], [4.492, 8.036, 7.257], [2.027, 2.975, 5.712], [0.948, 0.635, 8.996], [1.867, 4.512, 7.673], [5.375, 0.547, 12.901], [8.768, 9.861, 22.78], [1.617, 0.979, 18.944], [4.888, 9.854, 24.266], [1.416, 4.628, 18.677], [10.544, 0.882, 20.252], [6.495, 6.745, 19.936], [9.119, 9.864, 20.7], [5.477, 4.76, 20.147], [6.565, 4.761, 18.477], [2.735, 6.248, 19.049], [0.934, 1.1, 23.877], [0.53, 1.376, 16.004], [7.653, 1.112, 22.497], [1.167, 6.466, 20.421], [9.092, 6.301, 20.528], [6.185, 1.107, 23.89], [8.067, 6.14, 18.481], [3.525, 6.345, 22.786], [3.813, 9.926, 20.61], [2.079, 9.847, 24.304], [6.292, 2.908, 20.44], [4.888, 6.349, 24.268], [3.989, 6.354, 20.69], [2.08, 6.345, 24.305], [3.885, 8.036, 18.778], [7.333, 6.361, 24.318], [2.083, 2.846, 24.304], [8.854, 8.199, 18.586], [4.938, 4.605, 22.303], [0.936, 8.098, 23.881], [4.934, 1.102, 22.305], [0.935, 4.598, 23.88], [2.49, 2.851, 18.973], [6.218, 10.052, 19.626], [4.891, 2.857, 24.26], [9.13, 1.522, 18.95], [5.192, 1.315, 20.207], [10.224, 8.13, 20.156], [1.482, 3.548, 14.181], [2.487, 9.642, 18.98], [10.256, 10.275, 16.873], [10.247, 8.146, 16.836], [10.181, 1.112, 22.293], [0.703, 2.866, 20.408], [10.185, 8.106, 22.298], [4.938, 8.097, 22.308], [10.138, 9.861, 24.251], [6.184, 4.607, 23.892], [8.771, 6.361, 22.786], [2.905, 9.879, 17.01], [7.656, 8.109, 22.5], [7.334, 2.858, 24.312], [7.33, 9.859, 24.31], [4.32, 1.67, 18.418], [10.557, 4.786, 20.196], [3.592, 2.61, 20.725], [2.407, 1.097, 22.489], [10.139, 6.356, 24.259], [2.999, 6.088, 17.044], [8.769, 2.862, 22.782], [3.524, 9.848, 22.787], [1.156, 8.118, 18.466], [5.296, 8.31, 20.197], [3.988, 2.908, 14.927], [10.182, 4.609, 22.297], [2.411, 8.096, 22.496], [7.655, 4.614, 22.502], [2.407, 4.597, 22.491], [0.959, 7.54, 15.441], [10.141, 2.857, 24.253], [6.186, 8.105, 23.895], [3.523, 2.849, 22.782], [1.094, 9.626, 20.498], [3.481, 7.025, 14.247], [7.193, 6.243, 16.574], [10.268, 9.673, 12.66], [7.64, 10.336, 17.556], [7.446, 2.467, 17.279], [5.809, 4.048, 16.429], [8.494, 8.468, 15.82], [1.169, 4.939, 16.197], [4.023, 7.975, 16.181], [3.13, 1.871, 12.557], [10.325, 4.639, 12.699], [6.224, 8.558, 17.035], [1.76, 8.191, 13.522], [3.944, 4.488, 18.901], [2.182, 1.088, 14.852], [3.9, 1.158, 16.317], [5.956, 0.592, 15.548], [5.073, 6.575, 12.994], [9.862, 6.175, 17.365]]}, "run_times": ["melt and quench of 2 cells with the learned potential PET-MAD, 64 runs (164 atoms): 2,555 to 6,030 s each on 4 vCPUs (AMD EPYC, Intel Xeon).", "r²SCAN relaxation, 128 runs (164 atoms): 91 to 1,056 s each on 16 vCPUs (AMD EPYC, Intel Xeon).", "HSE06 single point, 4 runs (164 atoms): 394 to 1,043 s each on 16 vCPUs (AMD EPYC, Intel Xeon)."]}